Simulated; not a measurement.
{"formula": "RbBr", "space_group": "Fm-3m", "property": "the electronic and static permittivities, Born charges and optical vibrations at Γ", "method": {"name": "the dielectric response, starting from the crystal as relaxed in PBE+D3", "program": "our DFT code", "run_in": "PBE+D3", "as_run": ["Our DFT code calculated the response to a field and the vibrations at Γ by perturbation theory in PBE+D3, for the relaxed crystal."], "by_quantity": ["birefringence: PBE+D3, of the electrons alone, at long wavelengths; in size", "refractive index: PBE+D3, of the electrons alone, at long wavelengths"], "in_general": "Perturbation theory gives the electronic permittivity and, except in most magnets, the Born charges. Where it can't take the ground state's functional, another stands in. Harmonic vibrations give the ions' part. Against measurements, r²SCAN's electronic permittivity was typically 5% off (HSE06's 2%), at worst 31% high or 66% low, and the top frequency 3%. Across 120 crystals, r²SCAN's static permittivity was typically 4% off below 20, and 21% above. Our DFT code gives the electrons' response and force constants. A repeat uses VASP. Our own scripts take slopes where runs give only forces or Berry phases, impose symmetry and sum rules, find the modes, and apply Gonze and Lee's formulas."}, "notes": ["Our DFT code calculated the response to a field and the vibrations at Γ by perturbation theory in PBE+D3, for the relaxed crystal."], "values": {"electronic_permittivity": 2.53, "static_permittivity": 5.1, "refractive_index": 1.59, "birefringence": 0, "lowest_optical_vibration_at_Γ_in_cm⁻¹": 88, "highest_vibration_at_Γ_without_the_longitudinal_shift_in_cm⁻¹": 88, "highest_vibration_at_Γ_with_the_longitudinal_shift_in_cm⁻¹": 124}, "structure": {"cell": {"a": 6.886}, "sites": [["Rb", "4a", 0, 0, 0], ["Br", "4b", 0.5, 0.5, 0.5]], "relaxed_in": "PBE+D3", "starting_structure": "a measured one from the Crystallography Open Database"}, "notes_on_the_results": {"notes": ["Electronic permittivity ε∞, with the ions held: 2.53. Well below the gap and above the vibrations, the mean gives a refractive index of 1.590.", "Born charges in e, as means over directions: Rb +1.16, Br −1.16.", "Static permittivity, with the ions free and the cell held: 5.08. The ions' part comes from the vibration at 88 cm⁻¹, whose kinetic energy is 52% Br and 48% Rb.", "Optical vibrations at Γ, without the longitudinal shift, in cm⁻¹: 88* (×3). Those marked * are infrared-active. With the field that a long polar wave brings, the highest frequency in any direction is 124 cm⁻¹."]}, "run_times": {"this_calculation": ["Our DFT code, PBE+D3 DFPT Γ-point phonons, permittivity and Born charges with their ground state (2 atoms, 5×5×5 k-mesh, 6×6×6 k-mesh for the field's response in a reduced basis): 9 s on 4 vCPUs (Intel Xeon)."]}}